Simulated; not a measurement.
{"formula": "TlLaSn2Cl8", "space_group": "P-1", "property": "orbital make-up of the electronic states", "method": {"name": "r²SCAN+rVV10, with Löwdin's projections of the states", "program": "our DFT code", "known_error": "In our tests on 61 crystals, our DFT code and VASP agreed within 0.05 eV on a centre and 1 point on a share nine times in ten, but another choice of orbitals often changes a share by 10 to 60% of itself, and typically moves a centre by 0.1 eV, or by 0.3 for an early metal's d and 0.7 for a metal's p."}, "notes": ["Our DFT code projects the states on free atoms' orbitals, made orthogonal by Löwdin's method, and our own script averages over energy, so counts and shares are approximate.", "A shell's centre is the mean energy of the middle 80% of its filled states, over all its element's atoms, and its marks are the means around their 10% and 90% points. Its count includes its share of the bonds, so a formally empty shell has one too.", "Energies are from the valence-band top, and states are counted down to −12 eV, or −17 for Tl 6s, Tl 6p, La 5d, Sn 5s, Sn 5p and Cl 3p. A shell may have gaps between its marks, so its centre is a mean and needn't be a level. Weight in a distant band can pull a mark far out, and the centre too.", "The shares of the highest filled and the lowest empty state are means over any states that are degenerate with them. Those within 0.3 eV can differ, since a flatter band nearby can outweigh that state.", "The rest of the states lies in shells that aren't named, such as most elements' outer s, or in no orbital, as between the atoms. Most metals' empty p shells aren't projected on, so their neighbours' counts and shares take in part of that weight.", "The d shell of La is wide enough to take in part of the neighbours' states, so its weight in the filled states can be too high.", "The f shell of La is empty in the free atom, so its count is mixed in from other states, and its weight in the filled states depends much on the projection.", "r²SCAN puts the empty f levels of La too low, so their share of the lowest empty states can be too high.", "These states are calculated without spin–orbit coupling, which would split Sn 5p and Tl 6p.", "The remaining notes are on the crystal's structure and ground state.", "Without spin–orbit coupling, the gap in r²SCAN+rVV10 of a halide of Tl or Pb is typically about 10% too narrow."], "values": {"filled_shells": {"Tl 6s": {"electrons_per_atom": 2.0, "centre_eV": -3.12, "lower_mark_eV": -4.6, "upper_mark_eV": -0.6}, "Tl 6p": {"electrons_per_atom": 0.7, "centre_eV": null, "lower_mark_eV": null, "upper_mark_eV": -1.6}, "La 5d": {"electrons_per_atom": 1.5, "centre_eV": null, "lower_mark_eV": null, "upper_mark_eV": -1.3}, "La 4f": {"electrons_per_atom": 0.2, "centre_eV": -1.81, "lower_mark_eV": -3.0, "upper_mark_eV": -0.5}, "Sn 5s": {"electrons_per_atom": 1.9, "centre_eV": -4.21, "lower_mark_eV": -7.5, "upper_mark_eV": -0.2}, "Sn 5p": {"electrons_per_atom": 1.4, "centre_eV": null, "lower_mark_eV": null, "upper_mark_eV": -0.8}, "Cl 3p": {"electrons_per_atom": 5.4, "centre_eV": -2.2, "lower_mark_eV": -3.8, "upper_mark_eV": -1.0}}, "shares_within_0.3_eV_of_the_valence_band_top_percent": {"Cl 3p": 55, "Sn 5s": 28, "Sn 5p": 10, "Tl 6s": 3, "La 5d": 1, "La 4f": 1, "the rest": 2}, "shares_within_0.3_eV_of_the_conduction_band_bottom_percent": {"La 4f": 70, "Sn 5p": 16, "La 5d": 5, "Tl 6p": 4, "Cl 3p": 2, "the rest": 4}, "shares_of_the_highest_filled_state_percent": {"Cl 3p": 57, "Sn 5s": 29, "Sn 5p": 9, "Tl 6s": 3, "La 4f": 2, "the rest": 1}, "shares_of_the_lowest_empty_state_percent": {"Sn 5p": 41, "Tl 6p": 16, "La 4f": 14, "La 5d": 12, "Cl 3p": 6, "Sn 5s": 2, "the rest": 10}}, "structure": {"cell": {"a": 6.045, "b": 6.716, "c": 9.283, "alpha": 84.83, "beta": 85.89, "gamma": 90.29}, "sites": [["Tl", "1a", 0, 0, 0], ["La", "1b", 0, 0, 0.5], ["Sn", "2i", 0.5313, 0.51, 0.2401], ["Cl", "2i", 0.2323, 0.83, 0.2742], ["Cl", "2i", 0.2732, 0.8671, 0.7194], ["Cl", "2i", 0.2625, 0.3522, 0.4632], ["Cl", "2i", 0.2551, 0.3826, 0.0773]], "relaxed_in": "r²SCAN+rVV10", "starting_structure": "a calculated one from the Alexandria database"}, "ground_state": {"method": "r²SCAN+rVV10", "program": "our DFT code", "energy_above_hull_meV_per_atom": 90, "magnetic_order": "none"}, "notes_on_the_results": {"notes": ["Part of Tl 6p lies far down, among the s bands, which pull its lower mark down to −14.7 eV, and can pull its centre too, which comes out at −5.04 eV, so neither is given as a value.", "Part of La 5d lies far down, among the s bands, which pull its lower mark down to −14.5 eV, and can pull its centre too, which comes out at −4.32 eV, so neither is given as a value.", "Part of Sn 5p lies far down, among the s bands, which pull its lower mark down to −14.4 eV, and can pull its centre too, which comes out at −4.39 eV, so neither is given as a value."]}, "run_times": {"this_property": ["Our DFT code, r²SCAN+rVV10 single point with density of states (12 atoms, 48 k-points, 486-point k-mesh for the density of states): 85 s on 16 vCPUs (Intel Xeon)."]}}